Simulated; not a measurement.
{"formula": "Zn2SnSiN4", "space_group": "Pmn2_1", "property": "band gap under pressure", "method": {"name": "r²SCAN, from cells of slightly less and more volume with the shape and atoms relaxed, at 0 K", "program": "dft", "known_error": "In our tests of r²SCAN on nine mostly stiff crystals without moments, the gap's dE/d ln V was on average 1.0 eV from the measured one and its dE/dP 7 meV per GPa, though a soft crystal's error per GPa can be many times that."}, "notes": ["The slopes leave out spin–orbit coupling, which can change them.", "The remaining notes are on the crystal's structure and ground state.", "The gap in r²SCAN is typically 20 to 30% too narrow, by our tests."], "values": {"gap_slope_with_pressure_meV_per_GPa": 28.0, "gap_slope_with_log_volume_eV": -5.09, "least_direct_gap_slope_with_log_volume_eV": -5.09, "hydrostatic_bulk_modulus_GPa": 182}, "structure": {"cell": {"a": 6.348, "b": 5.623, "c": 5.256}, "sites": [["Zn", "4b", 0.2486, 0.1654, 0], ["Sn", "2a", 0, 0.347, 0.5001], ["Si", "2a", 0, 0.6733, 0.0013], ["N", "2a", 0, 0.3771, 0.8934], ["N", "2a", 0, 0.6765, 0.3331], ["N", "4b", 0.2246, 0.8224, 0.8881]], "relaxed_in": "r²SCAN", "starting_structure": "a calculated one from the Alexandria database"}, "ground_state": {"method": "r²SCAN", "program": "dft", "energy_above_hull_meV_per_atom": 21, "band_gap_eV": 1.6, "band_gap_with_spin_orbit_eV": 1.6, "magnetic_order": "none"}, "notes_on_the_results": {"notes": ["With 2% less and more volume (steps of 0.02 in ln V), and the shape and atoms relaxed, the pressure changes by +3.79 and −3.47 GPa, which is a bulk modulus of 182 GPa. Each 1% of volume changes a by 0.32%, b by 0.36% and c by 0.32%.", "The r²SCAN gap changes by +102 meV when squeezed and by −102 meV when stretched, so dE/d ln V is −5.09 eV and dE/dP is 28.0 meV per GPa.", "The gap stays direct, so the least direct gap has nearly the same slope."]}, "run_times": {"this_property": ["r²SCAN relaxation in a fixed cell, 6 runs (16 atoms, 200 k-points): from 12 s (2 steps) to 21 s (5 steps) on 16 vCPUs (AMD EPYC), summing to 95 s.", "r²SCAN single point with band energies, 3 runs (16 atoms, bands at 42 k-points): from 19 s to 22 s (both of those: 48 k-points) on 4 vCPUs (AMD EPYC), summing to 61 s.", "Together these used 29 vCPU-minutes."]}}